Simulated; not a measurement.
{"formula": "Nb4ZnGa", "space_group": "P4/mcc", "property": "plasma frequency and Fermi velocity", "method": {"name": "r²SCAN", "program": "The DFT code and BoltzTraP2 26.3.1", "known_error": "In our tests on 28 metals, its plasma frequencies missed the measured ones by 13% in the median and were mostly too high, most of all in the magnets Fe and FeSn, at 1.7 and 2.6 times the measured."}, "notes": ["BoltzTraP2 interpolated the bands from 648 irreducible k-points. The sums over the Fermi surface are at 300 K, without spin–orbit coupling. The plasma frequency is Drude's, unscreened. All electrons are taken to have one mean free path λ, which isn't calculated. Correlations that make electrons heavier are left out."], "structure": {"cell": {"a": 6.271, "c": 5.151}, "sites": [["Nb", "8m", 0.1522, 0.3441, 0], ["Zn", "2a", 0, 0, 0.25], ["Ga", "2c", 0.5, 0.5, 0.25]], "relaxed_in": "r²SCAN", "starting_structure": "a calculated one from the Alexandria database"}, "values": {"plasma_frequency_eV": 3.46, "rms_fermi_velocity_1e5_m_per_s": 3.42, "resistivity_times_mean_free_path_1e-16_ohm_m2": 14.9, "lowest_plasma_frequency_eV": 3.01, "highest_plasma_frequency_eV": 4.23, "resistivity_times_mean_free_path_along_best_axis_1e-16_ohm_m2": 9.18, "resistivity_times_mean_free_path_along_worst_axis_1e-16_ohm_m2": 21.7}, "ground_state": {"method": "r²SCAN", "program": "dft", "energy_above_hull_meV_per_atom": 75, "magnetic_order": "none"}, "notes_on_the_results": {"notes": ["The plasma frequency is 3.01 eV in the ab plane and 4.23 along c, with a root mean square of 3.46. On their own k-mesh, these sums have 0.66 states per eV and atom at the Fermi level.", "The resistivity times λ is 21.7 × 10⁻¹⁶ Ω m² in the ab plane and 9.18 along c, with a harmonic mean of 14.9."]}, "run_times": {"this_property": ["r²SCAN single point with band energies (12 atoms, 250 k-points, bands at 48 k-points): 13 s on 4 vCPUs (AMD EPYC).", "r²SCAN single point with band energies, 6 runs (12 atoms, 250 k-points): from 8 s (bands at 112 k-points) to 22 s (bands at 320 k-points) on 16 vCPUs, summing to 77 s.", "BoltzTraP2, band interpolation and Boltzmann transport, 4 runs (12 atoms, 7 bands): from 4 s (48 irreducible k-points) to 8 s (648 irreducible k-points) on 4 vCPUs (AMD EPYC), summing to 21 s.", "Together these used 23 vCPU-minutes."]}}